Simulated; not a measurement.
{"material": "amorphous SiO₂/largely crystalline HfO₂ with an oxide layer of 50% B and 50% Ca, at 10.9×10¹⁴ cations/cm²", "family": "thinner and thicker dipole layers between amorphous silica and largely crystalline hafnia", "design": {"dopant": "B", "codopant": "Ca", "share": 50, "cations": 12}, "added_cations_1e14_per_cm2": {"B": 5.44, "Ca": 5.44}, "method": "Learned potentials made this structure. NEP89 quenched the two films, and PET-MAD relaxed them, and then, with every mass set to 25 u, melted the middle of the stack at 5000 K, held it at 3200 K for 4.5 ps, cooled it to 1400 K in 9 ps and then to 100 K, and relaxed it. r²SCAN at 500 eV (PAW, Γ point, dipole correction) then relaxed it for up to 12 steps, towards 0.12 eV/Å. Atoms tagged 0 stayed where the potentials put them, and those tagged 2 moved as one body. The undoped stacks' and crystalline oxides' values were calculated beforehand in the DFT code, with the same PAW files. A threshold shift is the vacuum step of a blank, which is the same stack with a layer of HfO₂, less this stack's. The blank's layer has as many cations as this one. What HSE06 adds to the blank is taken from a blank with eight. No cell was tested for whether bonds still join the silica to the hafnia.", "check_against_measurements": "At this dose the method failed its check. With La, Al and Y, mean shifts from the blank were 0.37 V off, where predicting no shift gives 0.29, though the three came out in the measured order. From the stack with no layer, which wasn't the check's zero, they were 0.20 V off. The measured values were interpolated or scaled from other doses, and the other elements and quantities are unchecked at this one. No measured shift was compared for B. No measured shift was compared for Ca.", "limits": "There is no silicon channel, gate metal or fixed charge, and the layer was put at the interface by hand. The potentials have no explicit long-range electrostatics. PET-MAD's energies favour large dipoles more than r²SCAN's do, so it probably exaggerates differences between layers. The slab's free faces can set its gap. The melt's height is fixed by an assumed volume for each oxide, which the added thickness mostly repeats.", "note": "This is one small glass. Its step scatters from glass to glass by 0.6 to 1.2 V, depending on the layer, so only the mean of many is a prediction. A state's shares are as the DFT code divides it among the atoms, and another division would give other shares.", "zero_of_the_shifts": "The blank only adds HfO₂ to HfO₂, which should shift nothing, yet its vacuum step lies 0.41 ± 0.05 V from that of the stack with no layer, for an unknown cause. So the zero of these shifts is unsure by about that much, and those from the blank were mostly more negative than the measured ones.", "threshold_shift_of_all_cells_V": {"mean": -0.853, "standard_error": 0.074, "cells": 128, "mean_from_the_stack_with_no_layer": -0.443}, "r2SCAN": {"vacuum_step_hafnia_less_silica_eV": -1.408, "slab_gap_eV": 3.98, "highest_filled_state_shares": {"Si": 0.03, "O": 0.94, "Hf": 0.0, "B": 0.01, "Ca": 0.02}, "lowest_empty_state_shares": {"Si": 0.0, "O": 0.41, "Hf": 0.59, "B": 0.0, "Ca": 0.0}, "threshold_shift_V": -0.346, "largest_force_left_eV_per_angstrom": 0.083, "dopants": {"B": {"effective_coordination_number": 2.96, "oxygen_bond_angstrom": 1.376, "share_of_its_oxygens_on_Si": 0.25, "share_of_its_oxygens_on_Hf": 0.44}, "Ca": {"effective_coordination_number": 4.45, "oxygen_bond_angstrom": 2.328, "share_of_its_oxygens_on_Si": 0.38, "share_of_its_oxygens_on_Hf": 0.38}}, "Si_O_Si_bridges": 43, "oxygens_on_one_Si": 10, "O_O_bonds": 0}, "structure_from_the_learned_potentials": {"cell_angstrom": [10.5, 10.5, 30.0], "elements": "Si O O O O O O O O O Si O Si O O Si Si Si O O O O Si O O O O O Si O O Si O O O Si Si O O O O O O O O Si O Si O O Si Si Si O Si Si Si Si O O Si O O Si O O O Si O O Si O O O Hf Hf Hf O O Hf Hf O O O O Hf O O O Hf O O Hf O O O Hf O O Hf Hf Hf O Hf O O O O Hf O Hf O O O Hf Hf O O O O Hf O Hf O Hf O O O O Hf O O O O O O O Hf O O O O Hf Hf O B Ca O O Ca O Ca B O Ca O O O O Ca Ca O B B O O O O B O B", "tags": "101111111000101100001001001001001111110001001000101111111000110011000111211211111111222211121212121221211221222221112122212122121222112111211222111111111111111111111111111", "positions_angstrom": [[8.507, 3.443, 13.349], [1.604, 3.578, 8.768], [9.007, 1.576, 9.841], [0.857, 2.211, 10.832], [9.553, 4.217, 14.3], [8.265, 9.619, 9.876], [6.668, 0.327, 13.029], [5.67, 4.963, 10.681], [5.606, 9.798, 10.804], [5.848, 6.997, 9.131], [1.526, 3.075, 7.235], [8.261, 9.441, 5.504], [9.851, 1.759, 11.201], [1.726, 1.472, 7.17], [1.599, 6.738, 12.465], [1.88, 6.4, 10.933], [8.939, 3.014, 6.15], [4.393, 4.19, 7.177], [9.164, 0.213, 7.627], [5.529, 4.785, 6.118], [3.942, 1.182, 10.572], [5.599, 0.946, 6.332], [9.341, 0.075, 6.009], [1.24, 9.455, 13.076], [7.541, 5.536, 7.688], [2.897, 3.779, 6.571], [3.044, 3.491, 11.111], [0.413, 10.182, 5.747], [8.28, 0.438, 8.947], [6.685, 4.337, 15.226], [4.138, 5.215, 8.41], [7.196, 8.347, 6.136], [1.028, 5.009, 10.735], [9.731, 8.301, 11.693], [0.7, 9.94, 10.379], [0.22, 9.621, 11.892], [1.659, 8.974, 9.519], [7.224, 8.415, 12.048], [1.435, 9.415, 7.987], [3.192, 10.084, 6.099], [8.231, 4.339, 5.446], [9.799, 0.454, 12.193], [5.116, 2.912, 7.873], [6.744, 0.899, 8.662], [8.292, 6.996, 9.968], [7.1, 5.345, 6.128], [7.702, 2.66, 7.174], [7.386, 6.855, 8.632], [3.121, 9.187, 10.171], [7.171, 6.848, 5.448], [1.607, 3.551, 10.362], [4.766, 5.912, 9.727], [3.863, 2.262, 11.776], [9.328, 3.0, 12.033], [4.335, 10.226, 9.947], [8.322, 8.365, 10.871], [5.984, 9.458, 12.364], [1.708, 10.411, 6.731], [7.702, 8.119, 7.665], [9.097, 1.572, 5.358], [5.86, 4.456, 12.202], [6.809, 8.156, 18.958], [4.488, 10.1, 8.328], [6.295, 1.896, 7.47], [1.276, 7.429, 9.799], [1.545, 1.43, 14.902], [5.653, 8.899, 6.154], [4.717, 10.113, 6.719], [10.487, 3.394, 6.661], [5.258, 5.496, 13.302], [6.198, 5.731, 14.668], [3.496, 6.38, 10.61], [4.693, 5.979, 24.642], [3.659, 9.543, 20.87], [6.357, 7.745, 16.916], [6.132, 9.482, 23.115], [10.402, 2.571, 18.935], [6.188, 1.251, 15.244], [3.581, 2.478, 20.44], [7.621, 0.799, 20.606], [2.465, 7.845, 20.538], [4.386, 7.293, 19.957], [6.304, 2.473, 20.98], [6.476, 3.723, 18.73], [2.252, 5.981, 24.591], [0.882, 2.481, 23.11], [9.944, 9.481, 24.642], [5.017, 0.732, 22.824], [1.504, 6.023, 20.887], [5.101, 2.282, 19.096], [9.793, 7.693, 19.432], [10.266, 7.731, 22.827], [5.124, 9.402, 19.431], [5.018, 7.73, 22.828], [7.856, 6.413, 17.278], [10.268, 4.232, 22.826], [0.161, 9.448, 19.017], [2.252, 2.482, 24.583], [8.838, 2.372, 20.304], [8.798, 4.23, 24.219], [6.135, 2.481, 23.12], [7.619, 4.14, 20.284], [9.944, 5.981, 24.641], [8.01, 7.937, 20.497], [6.349, 0.652, 19.063], [5.018, 4.23, 22.827], [2.293, 0.729, 22.628], [9.367, 8.171, 14.45], [0.883, 5.982, 23.116], [2.252, 9.485, 24.588], [3.546, 4.229, 24.216], [7.503, 2.484, 24.598], [7.546, 4.227, 22.635], [7.36, 8.75, 15.578], [2.312, 4.164, 20.435], [9.452, 6.107, 18.243], [7.545, 0.736, 22.635], [1.081, 2.482, 20.957], [7.544, 7.731, 22.634], [4.693, 9.48, 24.639], [3.546, 0.729, 24.213], [8.947, 9.885, 20.14], [6.132, 5.98, 23.117], [5.287, 6.595, 15.711], [3.547, 7.729, 24.217], [7.502, 9.484, 24.588], [6.498, 9.479, 21.066], [2.296, 4.233, 22.629], [1.095, 9.472, 20.98], [8.797, 7.73, 24.218], [9.946, 2.48, 24.639], [10.266, 0.73, 22.824], [1.962, 8.53, 18.749], [1.369, 3.887, 18.674], [4.693, 2.478, 24.642], [5.032, 2.194, 17.024], [10.465, 9.076, 17.038], [2.472, 0.74, 20.478], [7.503, 5.982, 24.59], [1.061, 0.793, 18.922], [8.452, 5.964, 20.301], [2.295, 7.731, 22.633], [0.882, 9.481, 23.114], [8.798, 0.73, 24.218], [9.783, 2.125, 17.107], [6.876, 1.185, 14.042], [9.902, 6.39, 13.227], [5.266, 2.93, 12.267], [0.354, 6.669, 16.861], [7.476, 3.07, 16.715], [3.156, 1.7, 13.129], [2.935, 7.978, 13.735], [0.708, 7.956, 16.518], [4.816, 8.928, 17.495], [0.509, 3.25, 15.707], [3.793, 0.996, 15.36], [4.065, 4.962, 19.821], [1.724, 8.352, 15.697], [7.428, 4.395, 12.586], [2.869, 9.929, 17.038], [0.011, 10.074, 14.879], [6.029, 5.818, 20.904], [8.092, 7.9, 14.77], [2.804, 1.387, 14.417], [4.809, 8.907, 13.228], [9.105, 4.189, 18.624], [3.808, 0.529, 18.879], [7.953, 2.069, 14.054], [4.993, 1.508, 15.866], [7.537, 6.692, 14.305], [4.853, 6.0, 20.212]]}, "structure_after_r2SCAN": {"cell_angstrom": [10.5, 10.5, 30.0], "elements": "Si O O O O O O O O O Si O Si O O Si Si Si O O O O Si O O O O O Si O O Si O O O Si Si O O O O O O O O Si O Si O O Si Si Si O Si Si Si Si O O Si O O Si O O O Si O O Si O O O Hf Hf Hf O O Hf Hf O O O O Hf O O O Hf O O Hf O O O Hf O O Hf Hf Hf O Hf O O O O Hf O Hf O O O Hf Hf O O O O Hf O Hf O Hf O O O O Hf O O O O O O O Hf O O O O Hf Hf O B Ca O O Ca O Ca B O Ca O O O O Ca Ca O B B O O O O B O B", "tags": "101111111000101100001001001001001111110001001000101111111000110011000111211211111111222211121212121221211221222221112122212122121222112111211222111111111111111111111111111", "positions_angstrom": [[8.503, 3.473, 13.331], [1.604, 3.578, 8.768], [8.991, 1.587, 9.846], [0.86, 2.216, 10.816], [9.52, 4.294, 14.276], [8.273, 9.616, 9.864], [6.68, 0.361, 13.01], [5.67, 4.893, 10.612], [5.611, 9.832, 10.793], [5.848, 6.997, 9.131], [1.526, 3.075, 7.235], [8.261, 9.441, 5.504], [9.854, 1.774, 11.193], [1.726, 1.472, 7.17], [1.611, 6.761, 12.468], [1.896, 6.404, 10.938], [8.939, 3.014, 6.15], [4.393, 4.19, 7.177], [9.164, 0.213, 7.627], [5.529, 4.785, 6.118], [3.927, 1.199, 10.538], [5.599, 0.946, 6.332], [9.341, 0.075, 6.009], [1.221, 9.506, 13.059], [7.541, 5.536, 7.688], [2.897, 3.779, 6.571], [3.049, 3.527, 11.055], [0.413, 10.182, 5.747], [8.28, 0.438, 8.947], [6.622, 4.414, 15.109], [4.138, 5.215, 8.41], [7.196, 8.347, 6.136], [1.026, 5.023, 10.745], [9.741, 8.304, 11.664], [0.704, 9.946, 10.356], [0.216, 9.628, 11.859], [1.669, 8.971, 9.513], [7.224, 8.444, 12.032], [1.435, 9.415, 7.987], [3.192, 10.084, 6.099], [8.231, 4.339, 5.446], [9.787, 0.457, 12.174], [5.116, 2.912, 7.873], [6.744, 0.899, 8.662], [8.29, 6.99, 9.969], [7.1, 5.345, 6.128], [7.702, 2.66, 7.174], [7.386, 6.855, 8.632], [3.124, 9.193, 10.175], [7.171, 6.848, 5.448], [1.594, 3.568, 10.354], [4.772, 5.902, 9.72], [3.816, 2.281, 11.735], [9.38, 3.005, 12.064], [4.331, 10.237, 9.941], [8.322, 8.365, 10.859], [5.991, 9.492, 12.349], [1.708, 10.411, 6.731], [7.702, 8.119, 7.665], [9.097, 1.572, 5.358], [5.846, 4.428, 12.145], [6.509, 8.331, 18.759], [4.488, 10.1, 8.328], [6.295, 1.896, 7.47], [1.298, 7.427, 9.797], [1.48, 1.484, 14.907], [5.653, 8.899, 6.154], [4.717, 10.113, 6.719], [10.487, 3.394, 6.661], [5.254, 5.541, 13.17], [6.137, 5.808, 14.557], [3.511, 6.375, 10.614], [4.352, 6.162, 24.438], [3.347, 9.721, 20.686], [6.129, 7.92, 16.72], [5.79, 9.665, 22.911], [10.07, 2.738, 18.818], [6.126, 1.345, 15.192], [3.22, 2.671, 20.182], [7.291, 0.954, 20.406], [2.154, 8.024, 20.348], [4.081, 7.499, 19.751], [5.945, 2.627, 20.772], [6.114, 3.917, 18.546], [1.91, 6.164, 24.387], [0.54, 2.664, 22.906], [9.602, 9.664, 24.438], [4.676, 0.915, 22.62], [1.152, 6.211, 20.696], [4.787, 2.44, 18.895], [9.48, 7.869, 19.219], [9.924, 7.914, 22.623], [4.81, 9.564, 19.211], [4.677, 7.913, 22.625], [7.623, 6.602, 17.148], [9.926, 4.415, 22.622], [-0.148, 9.622, 18.807], [1.91, 2.664, 24.379], [8.489, 2.541, 20.156], [8.456, 4.412, 24.015], [5.793, 2.664, 22.916], [7.269, 4.321, 20.087], [9.602, 6.163, 24.438], [7.702, 8.103, 20.288], [6.052, 0.822, 18.839], [4.676, 4.413, 22.624], [1.952, 0.912, 22.424], [9.254, 8.306, 14.353], [0.541, 6.165, 22.912], [1.91, 9.668, 24.385], [3.204, 4.412, 24.012], [7.161, 2.667, 24.394], [7.204, 4.409, 22.431], [7.204, 8.879, 15.405], [1.968, 4.367, 20.232], [9.204, 6.226, 18.091], [7.204, 0.919, 22.431], [0.736, 2.688, 20.759], [7.203, 7.914, 22.43], [4.351, 9.663, 24.435], [3.204, 0.912, 24.01], [8.624, 10.064, 19.912], [5.79, 6.163, 22.914], [5.157, 6.665, 15.544], [3.205, 7.912, 24.013], [7.16, 9.667, 24.385], [6.169, 9.656, 20.86], [1.954, 4.415, 22.426], [0.769, 9.637, 20.778], [8.455, 7.913, 24.014], [9.604, 2.662, 24.435], [9.924, 0.913, 22.62], [1.677, 8.722, 18.574], [0.987, 4.11, 18.469], [4.351, 2.661, 24.438], [4.768, 2.318, 16.817], [10.305, 9.254, 16.821], [2.163, 0.902, 20.279], [7.161, 6.165, 24.387], [0.745, 0.97, 18.768], [8.163, 6.125, 20.118], [1.953, 7.913, 22.429], [0.541, 9.664, 22.91], [8.456, 0.913, 24.014], [9.564, 2.238, 16.974], [6.856, 1.23, 14.016], [9.918, 6.472, 13.291], [5.204, 2.926, 12.295], [0.076, 6.819, 16.708], [7.296, 3.145, 16.64], [2.973, 1.746, 13.017], [2.918, 8.059, 13.723], [0.512, 8.078, 16.351], [4.55, 9.084, 17.263], [0.459, 3.365, 15.724], [3.751, 0.953, 15.136], [3.708, 5.184, 19.65], [1.587, 8.382, 15.587], [7.415, 4.346, 12.504], [2.579, 10.09, 16.827], [-0.212, 10.275, 14.708], [5.71, 6.01, 20.692], [7.981, 8.011, 14.656], [2.698, 1.415, 14.313], [4.815, 8.947, 13.214], [8.727, 4.306, 18.445], [3.5, 0.681, 18.686], [7.954, 2.095, 14.046], [4.868, 1.558, 15.711], [7.478, 6.765, 14.231], [4.529, 6.205, 20.01]]}, "run_times": ["melt and quench of 2 cells with the learned potential PET-MAD, 64 runs (171 atoms): 2,069 to 6,524 s each on 4 vCPUs (AMD EPYC, Intel Xeon).", "r²SCAN relaxation, 128 runs (171 atoms): 123 to 849 s each on 16 vCPUs (AMD EPYC, Intel Xeon).", "HSE06 single point, 4 runs (171 atoms): 473 to 707 s each on 16 vCPUs (AMD EPYC)."]}